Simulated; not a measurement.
{"formula": "La2Ir4Sn3Ge", "space_group": "P-4m2", "property": "Mössbauer parameters", "of": {"nucleus": "193Ir"}, "method": {"name": "r²SCAN", "program": "dft", "known_error": "These runs use's own PAW data, which differ from the ground state's."}, "notes": ["Spin–orbit coupling is left out, which can move the gradients at and beside Ir and Sn. In our tests it moved some heavy elements' by next to nothing, and Bi's in Bi₂Se₃ by over half."], "structure": {"cell": {"a": 4.461, "c": 10.665}, "sites": [["La", "2g", 0, 0.5, 0.2575], ["Ir", "1a", 0, 0, 0], ["Ir", "1b", 0.5, 0.5, 0], ["Ir", "2g", 0, 0.5, 0.623], ["Sn", "1c", 0.5, 0.5, 0.5], ["Sn", "2g", 0, 0.5, 0.8672], ["Ge", "1d", 0, 0, 0.5]], "relaxed_in": "r²SCAN", "starting_structure": "a calculated one from the Alexandria database"}, "values": {"sites": {"Ir1": {"isomer_shift_mm_per_s": -0.78, "quadrupole_splitting_mm_per_s": 0.48, "Vzz_1e21_V_per_m2": 3.1, "asymmetry": 0, "Vzz_axis": "along c"}, "Ir2": {"isomer_shift_mm_per_s": -0.78, "quadrupole_splitting_mm_per_s": 0.44, "Vzz_1e21_V_per_m2": 2.86, "asymmetry": 0, "Vzz_axis": "along c"}, "Ir3": {"isomer_shift_mm_per_s": 0.42, "quadrupole_splitting_mm_per_s": -0.7, "Vzz_1e21_V_per_m2": -4.35, "asymmetry": 0.52, "Vzz_axis": "along c (towards a neighbouring Sn)"}}, "mean_isomer_shift_mm_per_s": -0.18}, "ground_state": {"method": "r²SCAN", "program": "dft", "energy_above_hull_meV_per_atom": 50, "magnetic_order": "none"}, "notes_on_the_results": {"notes": ["The parameters are for atoms at rest. Velocities are for the γ ray of 73 keV. The splitting has the sign of eQVzz, for the ground level's tabulated quadrupole moment Q of +751 mb (Stone, IAEA, INDC(NDS)-0833, 2021). A site's number counts its element's sites in the structure's order.", "By Löwdin's projections in the DFT code, Ir1's d orbitals hold 8.18 electrons, and dxy + dx²−y² − (dxz + dyz)/2 − dz² is −0.18, with z along the axis of Vzz; Ir2's d orbitals hold 8.17 electrons, and dxy + dx²−y² − (dxz + dyz)/2 − dz² is −0.16, with z along the axis of Vzz; Ir3's d orbitals hold 8.20 electrons, and dxy + dx²−y² − (dxz + dyz)/2 − dz² is −0.09, with z along the axis of Vzz. These counts move charge from anions to cations, so they compare only between sites with like neighbours, and to about 0.03 electron. A positive imbalance makes Vzz more positive, but uneven p orbitals, which aren't counted, often outweigh it.", "The isomer shift is against Ir metal, from the density at the nucleus by a straight line that is fitted to the measured shifts of 7 sites. So few sites make the known error itself unsure, and five of them are complex ions, which we calculated in salts of our own choice."]}, "run_times": {"this_property": ["r²SCAN single point with electric field gradients (10 atoms, 1,960 k-points): 3.6 min on 4 vCPUs (Intel Xeon).", "r²SCAN single point with electric field gradients on a coarser k-mesh as a check (10 atoms, 864 k-points): 57 s on 4 vCPUs (Intel Xeon).", "r²SCAN single point (10 atoms, 432 k-points): 37 s on 4 vCPUs (AMD EPYC).", "Together these used 21 vCPU-minutes."]}}